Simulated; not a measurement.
{"formula": "SrCuSeF", "space_group": "P4/nmm", "property": "relaxed structure and formation energy", "method": {"name": "r²SCAN", "program": "dft", "known_error": "On compounds other than oxides and halides in our tests, it missed measured formation enthalpies by 0.06 eV per atom and volumes by 1.6% on average. Its competing phases and elements may have used any of our builds. Put on one zero, their energies agreed within 0.13 meV per atom in nine of ten, but about one magnetic run in fifty ended in another state."}, "notes": ["A learned potential took the relaxation's first steps, and DFT finished it. No distortion of lower symmetry was looked for, except any that an order of spins or orbitals brings, so the crystal may be unstable against one.", "The hull is built from a list of measured and predicted phases of these elements, in the same method. Most of those were relaxed by a learned potential and then loosely by DFT, which in a few left the potential's cell as it was.", "In our tests the cohesive energies of 22 transition metals missed by 0.4 eV per atom on average, and a compound carries its elements' errors in proportion.", "The formation energy is relative to fcc Sr (ferromagnetic in r²SCAN, unlike the real metal; the moments lower that metal by about 8 meV per Sr atom), fcc Cu, trigonal Se and F₂ molecules.", "Our list of phases has no other structure of this formula, so none was compared.", "r²SCAN puts Cu's and Ag's filled d levels too high, so such a compound's gap is typically 0.6 to 1.1 eV too narrow, and can close."], "structure": {"origin_choice": 2, "cell": {"a": 4.05, "c": 8.846}, "sites": [["Sr", "2c", 0.25, 0.25, 0.3392], ["Cu", "2a", 0.75, 0.25, 0], ["Se", "2c", 0.25, 0.25, 0.8318], ["F", "2b", 0.75, 0.25, 0.5]], "relaxed_in": "r²SCAN", "before_relaxation": {"source": "a calculated one from the Materials Project", "space_group": "P4/nmm", "origin_choice": 2, "cell": {"a": 4.094, "c": 8.901}, "sites": [["Sr", "2c", 0.25, 0.25, 0.3382], ["Cu", "2a", 0.75, 0.25, 0], ["Se", "2c", 0.25, 0.25, 0.8312], ["F", "2b", 0.75, 0.25, 0.5]]}}, "values": {"formation_energy_eV_per_atom": -2.258, "energy_above_hull_meV_per_atom": 0, "cohesive_energy_eV_per_atom": 4.53, "band_gap_eV": 1.75, "gap_is_direct": true, "least_direct_gap_eV": 1.75, "density_g_per_cm3": 5.7, "volume_Å3_per_atom": 18.14, "magnetic_order": "none", "dimensions_of_bonding": 3, "is_polar": false, "nearest_neighbours_Å": {"Sr–F": 2.47, "Cu–Se": 2.51}, "neighbours": {"Sr": "4 F at 2.47 Å and 4 Se at 3.24 Å [SrF₄Se₄ square antiprism]", "Cu": "4 Se at 2.51 Å and 4 Cu at 2.86 Å [CuSe₄ tetrahedron]", "Se": "4 Cu at 2.51 Å and 4 Sr at 3.24 Å", "F": "4 Sr at 2.47 Å"}, "shortest_distances_of_other_pairs_Å": {"Sr–Cu": 3.62}, "lowest_mixture_of_other_formulas": [{"formula": "SrF2", "space_group": "Fm-3m", "share_of_atoms": 0.375, "formation_energy_eV_per_atom": -4.24, "structure_is_from": "the Materials Project"}, {"formula": "Cu3Se2", "space_group": "P-42_1m", "share_of_atoms": 0.312, "formation_energy_eV_per_atom": -0.191, "structure_is_from": "the Materials Project"}, {"formula": "SrSe", "space_group": "Fm-3m", "share_of_atoms": 0.25, "formation_energy_eV_per_atom": -2.376, "structure_is_from": "the Materials Project"}, {"formula": "Cu", "share_of_atoms": 0.062}], "energy_above_that_mixture_meV_per_atom": -14}, "measured": ["The measured optical gap is 2.8 eV, at an unstated temperature, by optical transmission, on a film, taken here to be of the form with space group P4/nmm (Kitabayashi, 2015).", "Measured: volume 18.25 Å³/atom (diffraction)."], "notes_on_the_results": {"notes": ["Through its 4 Se and 4 F, Sr shares faces with 4 Sr, edges with 4 Sr and 4 Cu, and corners with 4 Sr and 8 Cu. Through its 4 Se, Cu shares edges with 4 Sr and 4 Cu, and corners with 8 Sr and 4 Cu (Cu–Se–Cu 107°).", "The relaxed crystal is itself among the listed phases, one from the Materials Project, and the Materials Project or the COD lists a sample in its space group.", "No moments survive from a start with parallel spins.", "The band gap is direct, at Γ."]}, "run_times": {"relaxation_and_ground_state": ["r²SCAN single point, 2 runs (8 atoms): 8 s (294 k-points) and 9 s (64 k-points, spin-polarised) on 4 vCPUs (AMD EPYC).", "r²SCAN relaxation (8 atoms, 64 k-points, 5 steps): 9 s on 4 vCPUs (AMD EPYC).", "r²SCAN single point with band energies, 2 runs (8 atoms, 64 k-points): 6 s (bands at 3 k-points) and 10 s (bands at 63 k-points) on 4 vCPUs (AMD EPYC).", "Together these used 2.8 vCPU-minutes."]}}